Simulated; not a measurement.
{"formula": "Y6MnTe2", "space_group": "P-62m", "property": "magnetic ground state among collinear orders", "method": {"name": "r²SCAN+rVV10", "program": "dft", "known_error": "On metals of V to Ni other than oxides and halides in our tests, it told rightly whether a magnet has a net moment or is an antiferromagnet in 82 of 96, made strong magnets' net moments 14% too large on average, and gave moments to 13 of 22 that have no magnetic order. Its competing phases and elements may have used any of our builds. Put on one zero, their energies agreed within 0.13 meV per atom in nine of ten, but about one magnetic run in fifty ended in another state."}, "notes": ["The moments are spins alone, and a site's is that within a sphere whose radius is about 0.4 of its atom's shortest bond.", "A label such as Y1 counts that element's sites, in the structure's order.", "The values with spin–orbit coupling rest on a further run, with no atom moved and the spins started along c. All the others leave it out.", "The polarisation is averaged over about 0.1 eV.", "Moments that are too large can reverse the polarisation's sign, as they do in iron.", "In our tests, without rVV10, r²SCAN made most magnetic metals' net moments too large, a few by over half. A weak moment can be several times too large, and even a large one may not be real."], "caution": "Some of these results are doubtful; see the notes after them.", "values": {"magnetic_order": "ferrimagnetic", "kind_of_order_is_decided_in_this_method": true, "net_moment_μB_per_formula_unit": 0.62, "magnetisation_T": 0.029, "site_moments_μB": {"Y1": -0.19, "Y2": -0.25, "Mn": 3.62}, "spin_polarisation_at_fermi_level_percent": 16, "with_spin_orbit": {"sizes_of_spin_moments_μB": {"Y": 0.24, "Mn": 3.61}, "net_spin_moment_μB_per_formula_unit": 0.28}, "without_it_on_the_same_k_points": {"sizes_of_spin_moments_μB": {"Y": 0.24, "Mn": 3.62}, "net_spin_moment_μB_per_formula_unit": 0.28}, "list_of_orders": [{"order": "parallel spins on Mn", "energy_meV_per_magnetic_atom": 0}, {"order": "spins opposed in all of the Mn–Mn pairs at 4.18 Å and none at 8.27 Å", "energy_meV_per_magnetic_atom": 42}, {"order": "spins opposed in none of the Mn–Mn pairs at 4.18 Å and 2/3 at 8.27 Å", "energy_meV_per_magnetic_atom": 47}, {"order": "spins opposed in half of the Mn–Mn pairs at 4.18 Å and none at 8.27 Å", "energy_meV_per_magnetic_atom": 59}]}, "structure": {"cell": {"a": 8.266, "c": 4.18}, "sites": [["Y", "3f", 0.3978, 0, 0], ["Y", "3g", 0.758, 0, 0.5], ["Mn", "1a", 0, 0, 0], ["Te", "2d", "1/3", "2/3", 0.5]], "relaxed_in": "r²SCAN+rVV10", "starting_structure": "a calculated one, made by putting other elements into a structure from the Materials Project or the Crystallography Open Database and relaxing it with the learned potential PET-OMat"}, "ground_state": {"method": "r²SCAN+rVV10", "program": "dft", "energy_above_hull_meV_per_atom": 5}, "notes_on_the_results": {"notes": ["By their coarse meshes of k-points, the list's energies can be several meV off.", "The pairs that Te bridges at over 140° are Y–Te–Y at 6.10 Å (140°), all parallel. The sites' moments are largely cancelled by an opposed spin that is spread over the other atoms and between them.", "This is the lowest state found from five collinear starts. The list's distances and energies, per Mn, are from rougher runs with fewer k-points, on the structure relaxed from parallel spins. With the two compared states relaxed and with the full k-points, the best other state whose large spins aren't parallel lies 39 meV per Mn higher. The list leaves out further states, from +70 up."]}}